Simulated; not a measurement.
{"formula": "Ge4Se9", "space_group": "Pca2_1", "property": "point defect", "of": {"defect": "F on Se's site", "site": ["Se", "4a", 0.1466, 0.341, 0.4809]}, "method": {"name": "HSE06 supercell at one k-point, with the atoms relaxed from where r²SCAN+rVV10 left them after a search in PBEsol, and corrected for its size, with r²SCAN+rVV10's changes of energy in a larger supercell of 208 atoms", "program": "VASP 6.6.1, with our DFT code for the band gap and the permittivities, and pydefect 0.10.1 for the correction", "known_error": "Twenty donors' levels were 0.13 eV from measured ones on average, but the eight deeper than 0.1 eV were 0.3 off and the worst 1.2; those tests had no larger supercell and no relaxation in the hybrid."}, "notes": ["Only the nearest neighbours are listed, so longer bonds may be left out. An element's sites are numbered in the order in which the structure lists them.", "The remaining notes are on the crystal's structure and ground state.", "The gap in r²SCAN+rVV10 is typically 20 to 30% too narrow, by our tests."], "caution": "Some of these results are doubtful; see the notes after them.", "values": {"host_band_gap_eV": 2.36, "stable_charges": [1, 0, -1], "transition_levels": [{"charges": "+1/0", "above_valence_band_eV": 1.16, "below_conduction_band_eV": 1.19}, {"charges": "0/-1", "above_valence_band_eV": 1.19, "below_conduction_band_eV": 1.17}], "capture_of_a_carrier": {"charge_before": -1, "captures": "hole", "zero_phonon_line_eV": 1.19, "relaxation_energy_eV": 0.52, "mean_phonon_energy_meV": 22, "huang_rhys_factor": 23.0, "classical_barrier_to_nonradiative_capture_eV": 0.22, "emission_peak_if_radiative_eV": 0.67, "emission_width_at_300_K_eV": 0.4}}, "structure": {"cell": {"a": 17.842, "b": 7.03, "c": 12.094}, "sites": [["Ge", "4a", 0.0418, 0.1752, 0], ["Ge", "4a", 0.145, 0.6793, 0.498], ["Ge", "4a", 0.1691, 0.8101, 0.9217], ["Ge", "4a", 0.2261, 0.308, 0.934], ["Se", "4a", 0.0082, 0.329, 0.8312], ["Se", "4a", 0.0436, 0.8386, 0.9793], ["Se", "4a", 0.0525, 0.7569, 0.6317], ["Se", "4a", 0.1093, 0.8286, 0.3295], ["Se", "4a", 0.149, 0.2954, 0.0922], ["Se", "4a", 0.1466, 0.341, 0.4809], ["Se", "4a", 0.1774, 0.5366, 0.8083], ["Se", "4a", 0.2157, 0.0538, 0.8058], ["Se", "4a", 0.2432, 0.7878, 0.0811]], "relaxed_in": "r²SCAN+rVV10", "starting_structure": "a measured one from the Crystallography Open Database"}, "ground_state": {"method": "r²SCAN+rVV10", "program": "our DFT code", "energy_above_hull_meV_per_atom": 6, "magnetic_order": "none"}, "notes_on_the_results": {"notes": ["Charges from +1 to −1 were calculated, in a supercell of 104 atoms whose images lie 14.0 Å apart. There, at one mean-value k-point, away from Γ, VASP relaxed 28 defect structures with PBEsol, and then, with r²SCAN+rVV10, the best at each charge that the defect held. A relaxation stops, often at its first step in the second functional, once it is predicted to gain under 4 meV more in the first or 8 meV in the second, and that gain is counted. One that runs out of steps may have up to 50 meV left. The size correction (after Kumagai and Oba) uses a static permittivity taken as 5.4 to 10.0 by axis. In our DFT code's perturbation theory with r²SCAN a polar vibration is too near zero in frequency to fix the permittivity, and that vibration is taken as real and very soft. Each of three sites of Se had its own search through the charges. The numbers here are for the site Se6, on which the defect costs least in r²SCAN+rVV10, to within 0.05 eV, at a charge of −1. Of the nine sites that Se has, only three were calculated.", "VASP then relaxed the perfect cell and three of the defect's structures in HSE06, on the same lattice but without dispersion forces. The perfect cell's atoms moved by up to 0.05 Å, which gained 0.16 eV, and the defect's structures were given the same moves beforehand. The valence-band top is the perfect cell's highest level, moved by r²SCAN's step from its k-point to the true top. The gap of 2.36 eV is HSE06's by our DFT code on r²SCAN's structure, plus the 0.08 eV by which relaxing widened it at the cell's k-point.", "With r²SCAN+rVV10, VASP also relaxed the states that are stable or nearly so in a larger supercell, of 208 atoms whose images lie 18.5 Å apart, and corrected them likewise. That changed their energies by −0.03 eV at +1, −0.01 eV at 0 and +0.01 eV at −1. HSE06 wasn't run in that cell, and its energies at those charges are given the same changes.", "As the Fermi level rises through the gap, the defect's charge goes from +1 to 0, then −1. (+1/0) lies 1.16 eV above the valence-band top and 1.19 eV below the conduction-band bottom. (0/−1) lies 1.19 eV above the valence-band top and 1.17 eV below the conduction-band bottom.", "Counting from the valence-band top, the study from r²SCAN+rVV10's energies, in HSE06's gap of 2.28 eV on r²SCAN's structure, has (+1/0) at 0.98 eV; (0/−1) at 1.04 eV.", "At a charge of +1, it has 2 Ge at 1.88 to 2.16 Å, where Se had 2 Ge at 2.34 to 2.37 Å, and lies 0.9 Å off the site. At a charge of 0, with one unpaired electron and 57% of the atoms' spin on one Ge and one Se, it has 1 Ge at 1.77 Å, where Se had 2 Ge at 2.34 to 2.37 Å (of which 1 Ge is now 2.83 Å away), and lies 0.8 Å off the site. At a charge of −1, it has 1 Ge at 1.76 Å, where Se had 2 Ge at 2.34 to 2.37 Å (of which 1 Ge is now 2.92 Å away), and lies 1.2 Å off the site.", "The defect's own relaxation in HSE06 gained 0.02 eV at +1, 0.02 eV at 0 and 0.03 eV at −1.", "At a charge of −1 the defect can capture a hole from the valence-band top, which frees 1.19 eV. The atoms then move, by 7.2 amu^½ Å in mass-weighted distance, and give 0.52 eV to phonons, so the emission peaks at 0.67 eV. Of that relaxation, 0.05 eV is the correction for the cell's size, mostly for the ions' polarisation beyond it. The motion and its forces are only those within the cell. By the forces that set off that motion, the phonons' mean energy is 22 meV, and so the Huang–Rhys factor is 23. That makes the band 0.25 eV wide at half its height in the cold, and 0.40 eV at 300 K. The two states' parabolas cross 0.22 eV up, which is the classical barrier to capture without light. Any error in HSE06's gap passes into these energies. Stiff modes rule the phonons' mean energy, so the Huang–Rhys factor is a lower bound. In our one test, HSE06 put the emission of C in GaN 0.6 eV too low.", "The levels on the other sites are only for information, and are from r²SCAN+rVV10's energies in the first supercell, counted from HSE06's valence-band top. On Se7 it costs 0.10 eV more in mid-gap, and has (+1/0) at 1.06 eV; (0/−1) at 1.16 eV. On Se5 it costs 0.10 eV more in mid-gap, and has (+1/0) at 0.97 eV; (0/−1) at 1.13 eV.", "The charge 0 is stable by only 0.02 eV, which is within this method's error, so it may not be stable at all."]}, "run_times": {"this_property": ["Our DFT code, r²SCAN single point (52 atoms, 8 k-points): 72 s on 4 vCPUs (AMD EPYC).", "Our DFT code, r²SCAN single point (52 atoms, 36 k-points): 72 s on 16 vCPUs (AMD EPYC).", "Our DFT code, r²SCAN single point with band energies, 3 runs (52 atoms): from 37 s (8 k-points, bands at 4 k-points) to 88 s (8 k-points, bands at 27 k-points) on 16 vCPUs (AMD EPYC), summing to 2.9 min.", "Our DFT code, HSE06 single point (52 atoms, 4 k-points): 8.1 min on 32 vCPUs (AMD EPYC).", "Our DFT code, r²SCAN DFPT Γ-point phonons, permittivity and Born charges with their ground state (52 atoms, 12 k-points, further k-points of its own for the field's response): 16 min on 16 vCPUs (AMD EPYC).", "pydefect, finite-size charge corrections, 30 runs: 2 to 3 s each on 4 vCPUs, summing to 77 s.", "Its runs, timed or not, include those on the perfect crystal, and the semilocal search for the defect's structures."]}}